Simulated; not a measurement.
{"formula": "Sc2MgBi", "space_group": "P4/mmm", "property": "plasma frequency and Fermi velocity", "method": {"name": "r²SCAN", "program": "The DFT code and BoltzTraP2 26.3.1", "known_error": "In our tests on 28 metals, its plasma frequencies missed the measured ones by 13% in the median and were mostly too high, most of all in the magnets Fe and FeSn, at 1.7 and 2.6 times the measured."}, "notes": ["BoltzTraP2 interpolated the bands from 270 irreducible k-points. The sums over the Fermi surface are at 300 K, without spin–orbit coupling. The plasma frequency is Drude's, unscreened. All electrons are taken to have one mean free path λ, which isn't calculated. Correlations that make electrons heavier are left out.", "These are the figures of the magnetic order that is given, and can change much with that order.", "The remaining notes are on the crystal's structure and ground state.", "r²SCAN can give a metal moments that are too large, or that the real one lacks, and can choose the wrong order."], "caution": "Some of these results are doubtful; see the notes after them.", "structure": {"cell": {"a": 3.88, "c": 6.32}, "sites": [["Sc", "2g", 0, 0, 0.2594], ["Mg", "1c", 0.5, 0.5, 0], ["Bi", "1d", 0.5, 0.5, 0.5]], "relaxed_in": "r²SCAN", "starting_structure": "a calculated one from the Alexandria database"}, "values": {"plasma_frequency_eV": 0.83, "rms_fermi_velocity_1e5_m_per_s": 2.18, "resistivity_times_mean_free_path_1e-16_ohm_m2": 205, "lowest_plasma_frequency_eV": 0.76, "highest_plasma_frequency_eV": 0.96, "resistivity_times_mean_free_path_along_best_axis_1e-16_ohm_m2": 182, "resistivity_times_mean_free_path_along_worst_axis_1e-16_ohm_m2": 219}, "ground_state": {"method": "r²SCAN", "program": "dft", "energy_above_hull_meV_per_atom": 89, "magnetic_order": "antiferromagnetic"}, "notes_on_the_results": {"notes": ["The plasma frequency is 0.76 eV in the ab plane and 0.96 along c, with a root mean square of 0.83. On their own k-mesh, these sums have 0.13 states per eV and atom at the Fermi level.", "The resistivity times λ is 219 × 10⁻¹⁶ Ω m² in the ab plane and 182 along c, with a harmonic mean of 205.", "In this method it has few carriers, whose number rests on a slight overlap of the bands, so these figures are only rough.", "The remaining notes are on the crystal's structure and ground state.", "The ground state's bands, in r²SCAN, touch or overlap only slightly, and that functional can close a real gap."]}, "run_times": {"this_property": ["r²SCAN single point with band energies, 5 runs (8 atoms, 1,152 k-points, spin-polarised): from 19 s (bands at 56 k-points) to 61 s (bands at 270 k-points) on 16 vCPUs, summing to 3.0 min.", "BoltzTraP2, band interpolation and Boltzmann transport, 3 runs (8 atoms, 10 bands): from 2 s (56 irreducible k-points) to 4 s (270 irreducible k-points) on 4 vCPUs (AMD EPYC), summing to 8 s.", "Together these used 49 vCPU-minutes."]}}